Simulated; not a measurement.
{"formula": "NbRh5Ga4", "space_group": "P4/mmm", "property": "electric field gradients and quadrupole couplings", "method": {"name": "r²SCAN", "program": "dft", "known_error": "In our tests on 74 crystals, 83 quadrupole couplings of various elements lay typically 10% from the measured ones, and within 25% four times in five, though small ones can be far off."}, "notes": ["The gradients are for atoms at rest. Vzz is the tensor's principal value of largest size. A coupling is the size of eQVzz/h, for the isotope's tabulated quadrupole moment Q (Stone, IAEA, INDC(NDS)-0833, 2021). A site's number counts its element's sites in the structure's order."], "caution": "Some of these results are doubtful; see the notes after them.", "values": {"sites": {"Nb": {"Vzz_1e21_V_per_m2": 0.92, "asymmetry": 0.0, "isotope": "93Nb", "quadrupole_coupling_size_MHz": 7.09, "highest_NQR_line_MHz": 1.18}, "Rh1": {"Vzz_1e21_V_per_m2": 2.44, "asymmetry": 0.0}, "Rh2": {"Vzz_1e21_V_per_m2": -0.82, "asymmetry": 0.0}, "Rh3": {"Vzz_1e21_V_per_m2": 1.53, "asymmetry": 0.0}, "Ga1": {"Vzz_1e21_V_per_m2": -1.56, "asymmetry": 0.0, "Vzz_axis": "along c", "isotope": "69Ga", "quadrupole_coupling_size_MHz": 6.43, "highest_NQR_line_MHz": 3.22}, "Ga2": {"Vzz_1e21_V_per_m2": -0.15, "asymmetry": 0.0, "Vzz_axis": "along c", "isotope": "69Ga", "quadrupole_coupling_size_MHz": 0.639, "highest_NQR_line_MHz": 0.32}}}, "structure": {"cell": {"a": 2.942, "c": 16.095}, "sites": [["Nb", "1a", 0, 0, 0], ["Rh", "1d", 0.5, 0.5, 0.5], ["Rh", "2h", 0.5, 0.5, 0.1188], ["Rh", "2h", 0.5, 0.5, 0.311], ["Ga", "2g", 0, 0, 0.2112], ["Ga", "2g", 0, 0, 0.4042]], "relaxed_in": "r²SCAN", "starting_structure": "a calculated one from the Open Quantum Materials Database"}, "ground_state": {"method": "r²SCAN", "program": "dft", "energy_above_hull_meV_per_atom": 9, "magnetic_order": "none"}, "notes_on_the_results": {"notes": ["At Ga2, a coarser mesh of k-points changes the gradient by 10%.", "By Löwdin's projections, Ga1's p orbital along the axis of Vzz holds 0.79 electrons, and the two across it 0.72 each on average; Ga2's p orbital along the axis of Vzz holds 0.73 electrons, and the two across it 0.72 each on average. These counts move charge from anions to cations, so they compare only between sites with like neighbours, and to about 0.03 electron. In our tests an imbalance of under 0.2 electron followed the gradient poorly.", "At Nb, Rh1, Rh2 and Rh3, a coarser mesh of k-points may change the gradient by up to a quarter, or by 0.04 × 10²¹ V/m² where it is small."]}, "run_times": {"this_property": ["r²SCAN single point with electric field gradients (10 atoms, 2,904 k-points): 15 s on 16 vCPUs (AMD EPYC).", "r²SCAN single point with electric field gradients (10 atoms, 1,350 k-points): 33 s on 4 vCPUs (AMD EPYC).", "r²SCAN single point (10 atoms, 676 k-points): 28 s on 4 vCPUs (AMD EPYC).", "Together these used 8.1 vCPU-minutes."]}}